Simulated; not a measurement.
{"film": "amorphous In–Ga–Zn oxide (In:Ga:Zn = 3:1:1)", "defect": "one added F", "method": "Plane-wave PAW DFT in our DFT code, at the one k-point (¼, ¼, ¼) and at the film's own fixed lattice. r²SCAN found the structures, with the middle of a smooth cutoff at 330 eV in the searches and then at 540 eV. HSE06, DD-PBE0 and HISS are single points at those structures, at 510 eV. DD-PBE0 has 1/ε∞ = 0.26 of exact exchange, by the film's calculated ε∞, and HISS is a double range-separated hybrid. An even number of electrons was relaxed without spin, and then tested for a lower magnetic state in r²SCAN, but not in the hybrids. \"HSE06, relaxed\" is no single point, but has each structure converged again in HSE06. At each charge DFT relaxed starting structures about the site. Where a first round of those gave a form of the wanted sort, with an even number of electrons, a learned potential proposed more. The lowest form of that sort was taken, which needn't be the lowest in the cell. Where hops were searched, it then settled, step by step, into any lower minimum that it reaches with its charge kept, either over less than 0.2 eV or, if that minimum is no hop away, by a way no higher than its lowest hop. The film wasn't annealed about it. Only the ion F⁻ was searched, between the film's atoms or in the place of an O that it pushes out. The first starts lay within about 3.5 Å of the chosen O, and were followed wherever they relaxed to. A formation energy has the Fermi level at the same method's conduction edge, counts F from ½F₂ at rest, and has Kumagai and Oba's correction for a charge's images. A site that has no such form, as one that traps nothing, has no value. Two sites that lead to one form count once. Each quantity is over the sites that have it in all the methods shown, if there are at least four, and a method that lacks over a fifth of its sites isn't shown. Any groups are by the metals about the defect's anion, or for a level or a filling about the O that was taken out.", "film's_making": "The film is modelled by 8 cubic, periodic and stoichiometric cells of 168 atoms, with no surface and no hydrogen of their own. A learned potential cooled each from a melt, at 10 K/ps from 1,900 to 700 K, at no pressure. r²SCAN relaxed the cells to zero pressure, though a cube keeps a shear stress of about 1 GPa, and aged them: it put a vacancy (neutral, and +2) or a proton at each O, or a hydride beside each metal atom, relaxed, undid that and relaxed again, and kept any form that was over 0.04 eV lower with no O–O or metal–metal bond. A wider search can still find lower ones. A sputtered or ALD film isn't made so, and its structure may differ.", "known_errors": {"levels": "At 30 sites of ten such defects in three compositions, r²SCAN's search was repeated with up to twice the starts and other random shakes. Of their 55 forms, 51 kept their energy within 0.05 eV. The other four differed by 0.3 to 0.5 eV (20 to 35% of r²SCAN's mean gap), two each way, so a search can miss a lower form. In cells four times as large, relaxed again in r²SCAN at the lower cutoff and with no new search, 55 formation energies moved by 0.13 eV, and 39 levels by 0.12 (root mean squares; both about 9% of that gap). Those of charged added O, of two holes and of two trapped electrons moved by up to 0.5. At the same structures, 16 r²SCAN levels differed in VASP by 0.04 eV, and 47 formation energies by 0.08 (root mean squares; 3 and 6% of that gap)."}, "lab_check": {"levels": "No energy or level of this defect in an amorphous film was compared with a measurement, so those and their trends with composition are unchecked. In crystals, the enthalpies of making ZnF₂ and GaF₃ from their metals' oxides and F₂, with O₂ given off, were compared with measured ones, at 298 K and with r²SCAN's harmonic modes. HSE06's were 2.5% off (0.05 eV for each F; a root mean square), within our bar of 0.2 eV, r²SCAN's and DD-PBE0's 3%, and HISS's 6%. HSE06's gap of amorphous InGaZnO₄ is 21% under measured ones, and DD-PBE0's and HISS's are 8 to 9% over."}, "density_g/cm³": 6.27, "sites": "16 in 8 cells, each an O that was chosen at random, apart from its cell's others", "of_which_had_their_hops_searched,_and_so_could_settle_lower": 16, "mean_gap_eV": {"r²SCAN": 1.16, "HSE06": 2.22, "DD-PBE0": 3.0, "HISS": 3.12, "HSE06, relaxed": 2.3}, "the formation energy at charge −1, in eV": {"sites": 15, "mean": {"r²SCAN": -2.9, "HSE06": -2.85, "DD-PBE0": -3.22, "HISS": -3.53, "HSE06, relaxed": -2.88}, "standard_deviation": {"r²SCAN": 0.26, "HSE06": 0.25, "DD-PBE0": 0.25, "HISS": 0.26, "HSE06, relaxed": 0.25}, "least": {"r²SCAN": -3.48, "HSE06": -3.38, "DD-PBE0": -3.74, "HISS": -4.0, "HSE06, relaxed": -3.4}, "most": {"r²SCAN": -2.46, "HSE06": -2.41, "DD-PBE0": -2.78, "HISS": -3.07, "HSE06, relaxed": -2.45}, "HSE06's_mean_by_the_metals": {"In2": "-2.93 at 5 sites", "In3": "-2.91 at 5 sites"}}}